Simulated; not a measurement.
{"formula": "BaIr0.5Rh0.5In2", "space_group": "Cmcm", "property": "random alloy", "of": {"alloy": "BaIr1-xRhxIn2", "x": 0.5}, "method": {"name": "r²SCAN on a special quasirandom cell of 64 atoms, at 0 K and without the entropy of mixing", "program": "The DFT code, and icet 4.0 for the arrangement", "known_error": "We have no test on such alloys, and in our tests on eight alloys of two metals, the mixing energy missed the measured or fitted one by 17 meV per atom on average, and by 48 in Cu–Au."}, "notes": ["Neither end member was found to have moments, and the cell was calculated without spin.", "The formation energy is relative to bcc Ba, fcc Ir, fcc Rh and tetragonal In."], "structure": {"cell": {"a": 4.494, "b": 11.612, "c": 8.047}, "sites": [["Ba", "4c", 0, 0.0501, 0.25], [{"Ir": 0.5, "Rh": 0.5}, "4c", 0, 0.7837, 0.25], ["In", "8f", 0, 0.3322, 0.0556]], "relaxed_in": "r²SCAN", "starting_structure": "one between the relaxed BaIrIn2 and BaRhIn2, both begun in the structure of BaIrIn2, which is a measured one from the Crystallography Open Database"}, "values": {"mixing_energy_meV_per_atom": 0.9, "interaction_parameter_eV_per_shared_site": 0.014, "formation_energy_eV_per_atom": -0.546, "density_g_per_cm3": 8.14, "volume_Å3_per_atom": 26.25, "volume_above_vegards_law_percent": 0.1}, "ground_state": {"method": "r²SCAN", "program": "dft", "energy_above_hull_meV_per_atom": 19}, "notes_on_the_results": {"notes": ["Among measured and predicted phases the hull is of BaIn2 (Imma), RhIn (Pm-3m) and BaIr2 (P4_332), and lies 18 meV per atom below the end members in this structure, from which the mixing energy is taken.", "The mixing energy takes the end members on their usual meshes, and would be 0.7 meV per atom with them on the cell's own k-points. In our tests on small cells of metals, the k-points left errors of up to 4 meV per atom in the mixing energy.", "The structure is the supercell's average, in BaIrIn2's symmetry, and the atoms lie up to 0.03 Å from its sites. A learned potential took the relaxation's first steps, and DFT finished it."]}, "run_times": {"this_property": ["r²SCAN single point, 7 runs (8 atoms): from 10 s (162 k-points, light settings) to 23 s (162 k-points, spin-polarised, light settings) on 4 vCPUs (AMD EPYC), summing to 1.8 min.", "r²SCAN single point, 4 runs (16 atoms, 96 k-points, spin-polarised, light settings): 9 to 14 s each on 16 vCPUs (AMD EPYC), summing to 45 s.", "r²SCAN relaxation, 2 runs (8 atoms): 11 s (240 k-points, 6 steps) and 11 s (480 k-points, 4 steps) on 16 vCPUs (AMD EPYC).", "r²SCAN single point with band energies (8 atoms, 240 k-points, bands at 172 k-points): 11 s on 16 vCPUs (AMD EPYC).", "r²SCAN single point with density of states (8 atoms, 96 k-points, 768-point k-mesh for the density of states): 20 s on 4 vCPUs (AMD EPYC).", "r²SCAN+SOC single point with density of states (8 atoms, 96 k-points, 768-point k-mesh for the density of states): 24 s on 16 vCPUs (AMD EPYC).", "The learned potential PET-MAD, first guess at the structure, which DFT may not use (8 atoms): 9 s on 4 vCPUs (AMD EPYC).", "r²SCAN single point, 7 runs (8 atoms): from 11 s (162 k-points, light settings) to 24 s (162 k-points, spin-polarised, light settings) on 4 vCPUs (AMD EPYC), summing to 1.9 min.", "r²SCAN single point, 7 runs: from 10 s (16 atoms, 96 k-points, spin-polarised, light settings) to 3.6 min (64 atoms, 60 k-points) on 16 vCPUs (AMD EPYC), summing to 5.2 min.", "r²SCAN relaxation, 3 runs: from 10 s (8 atoms, 240 k-points, 6 steps) to 4.3 min (64 atoms, 36 k-points, 5 steps) on 16 vCPUs (AMD EPYC), summing to 4.8 min.", "r²SCAN single point with band energies (8 atoms, 240 k-points, bands at 172 k-points): 13 s on 16 vCPUs (AMD EPYC).", "The learned potential PET-MAD, relaxations of the shaken end members, with the choice of their supercell (64 atoms): 81 s on 4 vCPUs (AMD EPYC).", "icet and the learned potential PET-MAD, search for a special quasirandom structure, and its relaxation to start DFT from (64 atoms): 52 s on 4 vCPUs (AMD EPYC).", "Together these used 3.6 vCPU-hours.", "Of these, the runs added for a random alloy's supercell (methods run: r²SCAN, a learned potential) used 3.5 vCPU-hours.", "A calculation may also rest on runs that weren't added for it.", "Its runs, timed or not, include those on its pure end members."]}}